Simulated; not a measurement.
{"formula": "Pb2Ti3O8", "space_group": "C2/m", "property": "point defect", "of": {"defect": "F on O's site", "site": ["O", "8j", 0.0905, 0.2273, 0.8908]}, "method": {"name": "HSE06 supercell at one k-point, with the atoms held where r²SCAN+rVV10 left them after a search in PBEsol, and corrected for its size", "program": "VASP 6.6.1, with our DFT code for the band gap and the permittivities, and pydefect 0.10.1 for the correction", "known_error": "Twenty donors' levels were 0.13 eV from measured ones on average, but the eight deeper than 0.1 eV were 0.3 off and the worst 1.2."}, "notes": ["Only the nearest neighbours are listed, so longer bonds may be left out.", "In such a compound of Pb and Ti, HSE06's gap may be too wide as well as too narrow, and the levels' depths err with it.", "The remaining notes are on the crystal's structure and ground state.", "The gap in r²SCAN+rVV10 is typically 20 to 30% too narrow, by our tests."], "caution": "Some of these results are doubtful; see the notes after them.", "structure": {"cell": {"a": 12.214, "b": 5.999, "c": 5.133, "beta": 109.71}, "sites": [["Pb", "4i", 0.2933, 0, 0.8368], ["Ti", "2a", 0, 0, 0], ["Ti", "4h", 0, 0.2591, 0.5], ["O", "4i", 0.0874, 0, 0.3974], ["O", "4i", 0.4022, 0, 0.5365], ["O", "8j", 0.0905, 0.2273, 0.8908]], "relaxed_in": "r²SCAN+rVV10", "starting_structure": "a calculated one, made by putting other elements into a structure from the Materials Project or the Crystallography Open Database and relaxing it with the learned potential PET-OMat"}, "values": {"host_band_gap_eV": 2.81, "stable_charges": null, "transition_levels": [{"charges": "+1/0", "above_valence_band_eV": null, "below_conduction_band_eV": null}]}, "ground_state": {"method": "r²SCAN+rVV10", "program": "our DFT code", "energy_above_hull_meV_per_atom": 39, "magnetic_order": "none"}, "notes_on_the_results": {"notes": ["Charges from +1 to −1 were calculated, in a supercell of 65 atoms whose images lie 9.7 Å apart. There, at one mean-value k-point, away from Γ, VASP relaxed twelve defect structures with PBEsol, and then, with r²SCAN+rVV10, the best at each charge that the defect held. A relaxation stops, often at its first step in the second functional, once it is predicted to gain under 4 meV more in the first or 8 meV in the second, and that gain is counted. One that runs out of steps may have up to 50 meV left. The size correction (after Kumagai and Oba) uses a static permittivity of 27 to 83 by axis. Of three sites it is on the one that is lowest at a charge of +1, by 0.21 and 0.23 eV in PBEsol. Its other charges were started only there, and on another site its levels may differ.", "VASP then ran HSE06 on two of the defect's structures and on the perfect cell, with the atoms held. Those are the states that were stable in r²SCAN or might become so, and the hybrid hasn't tested any other charge. The valence-band top is the perfect cell's highest level, moved by r²SCAN's step from its k-point to the true top, and the gap of 2.8 eV is HSE06's by our DFT code. These values leave out spin–orbit coupling, which narrows the ground state's gap by 0.06 eV.", "The study in r²SCAN has these doubts. An electron traps itself beside it by 0.36 eV, and in the perfect crystal by 0.34 eV, so the defect hardly binds it, and the energy and levels at a charge of 0 aren't counted. The hybrid ran only on its structures, so a level beside a charge of 0 isn't settled here either.", "As the Fermi level rises through the gap, the defect's charge seems to go from +1 to 0. (+1/0) isn't settled, and came out 2.42 eV above the valence-band top and 0.39 eV below the conduction-band bottom. No negative state was found to be stable in the gap (but no starting structure put a second electron into the first one's distortion).", "Counting from the valence-band top, the study from r²SCAN+rVV10's energies, in the same gap, has (+1/0) at 2.45 eV. That study's energy at a charge of 0 isn't plain r²SCAN's, whose self-interaction tends to spread a carrier. The trapped electron's energy is taken from its orbital, as calculated in the same structure without that carrier. Not all of that study's levels are settled.", "At a charge of +1, it has 2 Ti at 2.15 Å, 1 Pb at 2.42 Å and 1 O at 2.57 Å, where O had 2 Ti at 1.95 Å, 1 Pb at 2.30 Å and 1 O at 2.57 Å. At a charge of 0, with one unpaired electron and 66% of the atoms' spin on one Ti, it has 2 Ti at 2.13 to 2.16 Å, 1 Pb at 2.43 Å and 1 O at 2.56 Å, where O had 2 Ti at 1.95 Å, 1 Pb at 2.30 Å and 1 O at 2.57 Å.", "With self-interaction taken out, the study in r²SCAN traps an electron 0.36 eV from the conduction-band bottom, at a charge of 0. Methods can differ by half an eV or more on such a carrier, even on one structure.", "At a charge of −1 the extra electrons spread widely from each of the search's usual starting structures that settled in PBEsol, whose conduction band lies too low. So four distorted starting structures were relaxed again at a k-point where that band lies 0.18 eV higher. None gave a settled structure with those electrons localised in the gap. A DX centre isn't ruled out."]}, "run_times": {"this_property": ["Our DFT code, r²SCAN single point, 2 runs (13 atoms): 8 s (60 k-points) and 14 s (240 k-points) on 4 vCPUs (Intel Xeon 6975P-C).", "Our DFT code, r²SCAN single point with band energies, 3 runs (13 atoms): from 10 s (60 k-points, bands at 10 k-points) to 32 s (60 k-points, bands at 116 k-points) on 4 vCPUs, summing to 56 s.", "Our DFT code, HSE06 single point (13 atoms, 60 k-points): 39 s on 16 vCPUs (AMD EPYC).", "Our DFT code, r²SCAN DFPT Γ-point phonons, permittivity and Born charges with their ground state (13 atoms, 84 k-points, further k-points of its own for the field's response): 1.9 min on 4 vCPUs (Intel Xeon Platinum 8488C).", "pydefect, finite-size charge corrections, 16 runs: 2 to 3 s each on 4 vCPUs (AMD EPYC), summing to 37 s.", "Its runs, timed or not, include those on the perfect crystal, and the semilocal search for the defect's structures."]}}